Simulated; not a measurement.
{"film": "amorphous As₂Se₃", "guest": "Co", "method": "Plane-wave PAW DFT in our DFT code, at Γ, in fixed periodic cells with one added atom of the guest. Many starts were proposed by a learned potential, and r²SCAN found every structure here, with a cutoff of 330 eV, coarse grids and a held total spin. Energies are single points at those structures, with a free spin and the program's search for lower electronic states, in r²SCAN, r²SCAN+rVV10 and PBEsol at 570 eV, and in HSE06 and DD-PBE0 at 510 eV. (The cutoffs are smooth, and the program's warnings quote their upper ends, 10% higher.) Another method may prefer another site, spin or path than r²SCAN's. DD-PBE0 is PBE0 with 1/ε∞ of exact exchange, here 0.13. A full shell with a wide gap was tested for a magnetic state only in r²SCAN. There is no spin–orbit coupling, and no thermal or zero-point term. A cell's highest filled and lowest empty Kohn–Sham levels are given where they lie at the guest, shifted for its images, which can put them outside the gap.", "cells": "The film is modelled by 6 periodic cells, with no surface, which were chosen from 10 for a low energy and a wide gap. First a learned NEP potential quenched them from the melt at a median rate of about 0.5 K/ps under 0.3 GPa, and the learned PET-MAD-S 1.6 annealed those. r²SCAN, in an earlier build of our DFT code, then aged each by keeping whichever of over 100 local disturbances lowered it, and r²SCAN+rVV10 relaxed it to zero stress. This record uses 2 of them.", "check_against_measurements": "We found no measured energy of solution or charge level to check these against. The charges missed their comparison: cells with Cu, Ag or Au are stablest at −1 at mid-gap, while tracers of all three drift as about +1 in the real glass. In HSE06, +1 lies under 0.1 eV higher (4% of the gap or less). The guest's Bader charge is nearly the same at both, so the glass holds the two further electrons. Ten ions' bonds in silica, two silicate glasses and As₂Se₃ were a mean of 3.7% from those in X-ray absorption, and mostly too long, which missed our mark of 3%. The measured ions have compensating charges nearby, which these lack, and six are in a glass of another composition.", "known_errors": "Cells scatter by a median 0.14 eV, and in 10 trials another seed's first search moved the stablest energy by a mean of 0.15 eV (each about 6% of a typical one), and at worst by 0.65 eV. In cells four times as large, 9 energies at charge +1 moved by a mean of 0.02 eV (about 1%), 16 at +2 by 0.10 eV (2%), and 10 at higher charges by 0.25 eV (5%), and at worst by 0.53 eV. About a tenth of charged sites have a potential that is centred away from the guest, and can be further off. VASP's r²SCAN, at the same structures, differed from 21 energies of solution by a mean of 0.04 eV (1.5%). A search twice as hard found a site over 0.1 eV lower for 16 of 81 charges, and ended that much higher for 3. Real films have rarer and deeper sites, and other defects, than a few small cells do, and their density may differ.", "film_alone": {"atoms_in_a_cell": {"As": 42, "Se": 63}, "density_g_per_cm3": 4.47, "r²SCAN_permittivity_at_Γ_as_a_median_of_three_cells": {"static": 10.57, "optical": 7.47}, "gap_at_Γ_eV": {"r²SCAN": 1.52, "r²SCAN+rVV10": 1.5, "PBEsol": 1.23, "HSE06": 2.0, "DD-PBE0": 2.0}, "flaws_summed_over_these_cells": {"As with 4 bonds": 1, "Se with 3 bonds": 2, "Se with 1 bonds": 1}}, "definitions": "An energy of solution is that of moving one atom from its own crystal (ferromagnetic hcp Co, relaxed in each semilocal method on a dense mesh), or from the vacuum, to the lowest site found in a cell. Any electrons go to or from the middle of that method's gap. A real contact sets another Fermi level, and each eV higher adds the charge × 1 eV, so a negative energy needn't mean that the metal dissolves. A charge is the whole cell's, and needn't be the guest's oxidation state. Its images are corrected by Kumagai and Oba's scheme. Charges from −1 to +3 were tried. A learned potential relaxed over 100 starts in a cell, in its voids and its bonds, and at each charge r²SCAN relaxed the lowest few and some others. The guest replaces no atom, so a slow reaction with the film could end lower. A charge has values only if r²SCAN leaves no loose electron, hole or spin in the film in at least half of the cells, though the film's own bonds may take up or give a pair of electrons. A level under 0 or over the gap lies in a band. Two of the film's atoms count as bonded up to 0.33 Å over their covalent radii's sum, unless both are Si, Ge, B or P and they share two or more N, O or C neighbours. A bond is listed as broken or made only if their distance also changes by over 0.5 Å, and a metal's contacts with metals, Si or Ge aren't listed.", "stablest_charge_at_mid-gap": {"r²SCAN": "0", "r²SCAN+rVV10": "0", "PBEsol": "0", "HSE06": "0", "DD-PBE0": "0"}, "its_mean_energy_of_solution_eV": {"from_its_crystal": {"r²SCAN": -0.25, "r²SCAN+rVV10": -0.26, "PBEsol": 0.0}, "from_the_free_atom": {"r²SCAN": -4.87, "r²SCAN+rVV10": -5.15, "PBEsol": -5.82, "HSE06": -3.86, "DD-PBE0": -4.36}}, "references'_moments_μB": {"the_free_atom": 3.0, "an_atom_of_its_crystal": {"r²SCAN": 1.8, "r²SCAN+rVV10": 1.7, "PBEsol": 1.6}}, "mean_charge_levels_over_the_valence_edge_eV": {"r²SCAN": {"+3/+2": -0.21, "+2/+1": 0.14, "+1/0": 0.37, "0/−1": 0.82}, "r²SCAN+rVV10": {"+3/+2": -0.21, "+2/+1": 0.13, "+1/0": 0.38, "0/−1": 0.81}, "PBEsol": {"+3/+1": -0.07, "+1/0": 0.53, "0/−1": 0.69}, "HSE06": {"+3/+2": -0.17, "+2/0": 0.64, "0/−1": 1.16}, "DD-PBE0": {"+3/+2": 0.06, "+2/+1": 0.43, "+1/0": 0.73, "0/−1": 1.14}}, "methods_agree_on": {"the_stablest_charge": true, "the_sign_from_its_crystal": true, "the_sign_from_the_free_atom": true}, "by_charge": {"−1": {"mean_from_its_crystal_eV": {"r²SCAN": -0.19, "r²SCAN+rVV10": -0.2, "PBEsol": 0.08}, "mean_from_the_free_atom_eV": {"r²SCAN": -4.81, "r²SCAN+rVV10": -5.09, "PBEsol": -5.74, "HSE06": -3.7, "DD-PBE0": -4.22}, "r²SCAN_lowest_sites": {"cell 1": {"from_its_crystal_eV": 0.02, "charge_correction_in_that_eV": 0.1, "film's_bonds_changed": {"broken": {"As–Se": 3, "Se–Se": 1}, "made": {"As–Se": 3}}, "neighbours_Å": "Se 2.33, As 2.35, Se 2.42, Se 2.44, Se 2.60", "guest's_Bader_charge_e": 0.63, "cell's_moment_μB": 2.0, "guest's_Hirshfeld_moment_μB": 1.8, "highest_filled_level": {"over_the_film's_valence_edge_eV": 0.56, "share_on_the_guest": 0.45}, "atoms_within_3.6_Å_of_the_guest_xyz": "Se -2.05 -0.30 1.06; As 0.10 -1.73 -1.58; Se 1.95 -0.41 -1.38; Se 1.57 0.90 1.64; Se -0.50 2.36 -0.99; As -2.87 1.40 -0.34; As 1.55 2.84 0.12; Se 0.48 -3.30 0.30; As -0.15 1.33 3.32"}, "cell 2": {"from_its_crystal_eV": -0.39, "charge_correction_in_that_eV": 0.06, "film's_bonds_changed": {"broken": {"As–Se": 4, "Se–Se": 1}, "made": {"As–Se": 3}}, "neighbours_Å": "Se 2.31, As 2.32, Se 2.36, Se 2.40, Se 2.42", "guest's_Bader_charge_e": 0.58, "cell's_moment_μB": 2.0, "guest's_Hirshfeld_moment_μB": 1.69, "lowest_empty_level": {"over_the_film's_valence_edge_eV": 1.36, "share_on_the_guest": 0.58}, "atoms_within_3.6_Å_of_the_guest_xyz": "Se -0.52 -1.75 -1.41; As 2.17 -0.73 0.37; Se -1.20 1.78 -0.97; Se -1.07 -0.81 1.98; Se 1.70 1.60 0.66; As 0.95 2.68 -1.45; As -2.03 1.40 2.58"}}}, "0": {"mean_from_its_crystal_eV": {"r²SCAN": -0.25, "r²SCAN+rVV10": -0.26, "PBEsol": 0.0}, "mean_from_the_free_atom_eV": {"r²SCAN": -4.87, "r²SCAN+rVV10": -5.15, "PBEsol": -5.82, "HSE06": -3.86, "DD-PBE0": -4.36}, "r²SCAN_lowest_sites": {"cell 1": {"from_its_crystal_eV": -0.25, "film's_bonds_changed": {"broken": {"As–Se": 2, "Se–Se": 1}, "made": {"As–Se": 3}}, "neighbours_Å": "Se 2.35, Se 2.37, Se 2.41, Se 2.44", "guest's_Bader_charge_e": 0.74, "cell's_moment_μB": 3.0, "guest's_Hirshfeld_moment_μB": 2.3, "lowest_empty_level": {"over_the_film's_valence_edge_eV": 1.28, "share_on_the_guest": 0.52}, "atoms_within_3.6_Å_of_the_guest_xyz": "Se 2.25 0.30 -0.62; Se -0.68 -0.19 2.26; Se -0.28 -1.94 -1.40; Se -1.01 2.19 -0.39; Se 1.92 -2.20 1.80; As 2.86 -2.00 -0.44"}, "cell 2": {"from_its_crystal_eV": -0.25, "film's_bonds_changed": {"broken": {"As–Se": 2}, "made": {"As–Se": 1}}, "neighbours_Å": "As 2.29, Se 2.32, Se 2.34, Se 2.35, Se 2.39", "guest's_Bader_charge_e": 0.46, "cell's_moment_μB": 1.0, "guest's_Hirshfeld_moment_μB": 1.05, "highest_filled_level": {"over_the_film's_valence_edge_eV": 0.32, "share_on_the_guest": 0.39}, "atoms_within_3.6_Å_of_the_guest_xyz": "As 2.14 -0.72 0.35; Se -0.81 -1.78 -1.26; Se -1.09 -0.58 1.99; Se -1.15 1.72 -1.11; Se 1.65 1.63 0.60; As 1.01 2.65 -1.55"}}}, "+1": {"mean_from_its_crystal_eV": {"r²SCAN": 0.14, "r²SCAN+rVV10": 0.12, "PBEsol": 0.09}, "mean_from_the_free_atom_eV": {"r²SCAN": -4.49, "r²SCAN+rVV10": -4.77, "PBEsol": -5.73, "HSE06": -3.45, "DD-PBE0": -4.08}, "r²SCAN_lowest_sites": {"cell 1": {"from_its_crystal_eV": 0.28, "charge_correction_in_that_eV": 0.13, "film's_bonds_changed": "none", "neighbours_Å": "Se 2.38, Se 2.43, Se 2.43, Se 2.50", "guest's_Bader_charge_e": 0.59, "cell's_moment_μB": 2.0, "guest's_Hirshfeld_moment_μB": 1.9, "highest_filled_level": {"over_the_film's_valence_edge_eV": 0.34, "share_on_the_guest": 0.61}, "atoms_within_3.6_Å_of_the_guest_xyz": "Se -1.74 -0.67 -1.48; Se 0.02 0.00 2.43; Se 2.23 -0.73 -0.63; Se -0.17 2.45 -0.44; As 1.44 2.59 1.38; As 2.12 0.32 -2.80"}, "cell 2": {"from_its_crystal_eV": 0.0, "charge_correction_in_that_eV": 0.14, "film's_bonds_changed": {"broken": {"As–Se": 2}, "made": {"As–Se": 1}}, "neighbours_Å": "As 2.33, Se 2.34, Se 2.34, Se 2.40, Se 2.46, Se 2.53", "guest's_Bader_charge_e": 0.49, "cell's_moment_μB": 0, "lowest_empty_level": {"over_the_film's_valence_edge_eV": 1.01, "share_on_the_guest": 0.24}, "atoms_within_3.6_Å_of_the_guest_xyz": "As 2.29 -0.42 0.09; Se -0.53 -1.80 -1.39; Se -0.61 -0.94 2.06; Se 0.43 1.19 -2.03; Se 1.51 1.67 0.99; Se -2.27 1.07 0.32; As -1.49 1.30 2.66; As 2.07 2.71 -1.14"}}}, "+2": {"mean_from_its_crystal_eV": {"r²SCAN": 0.76, "r²SCAN+rVV10": 0.74, "PBEsol": 0.92}, "mean_from_the_free_atom_eV": {"r²SCAN": -3.86, "r²SCAN+rVV10": -4.15, "PBEsol": -4.9, "HSE06": -3.14, "DD-PBE0": -3.52}, "r²SCAN_lowest_sites": {"cell 1": {"from_its_crystal_eV": 0.66, "charge_correction_in_that_eV": 0.5, "film's_bonds_changed": "none", "neighbours_Å": "Se 2.38, Se 2.44, Se 2.45, Se 2.50", "guest's_Bader_charge_e": 0.79, "cell's_moment_μB": 3.0, "guest's_Hirshfeld_moment_μB": 2.39, "lowest_empty_level": {"over_the_film's_valence_edge_eV": 0.49, "share_on_the_guest": 0.6}, "atoms_within_3.6_Å_of_the_guest_xyz": "Se -1.70 -0.77 -1.48; Se -0.09 -0.15 2.43; Se 2.16 -0.89 -0.73; Se -0.29 2.41 -0.59; As 1.36 2.50 1.23; As 1.97 0.15 -2.91"}, "cell 2": {"from_its_crystal_eV": 0.86, "charge_correction_in_that_eV": 0.45, "film's_bonds_changed": {"made": {"As–Se": 1}}, "neighbours_Å": "As 2.31, Se 2.39, Se 2.40, Se 2.40, Se 2.68, Se 2.85", "guest's_Bader_charge_e": 0.57, "cell's_moment_μB": 1.0, "guest's_Hirshfeld_moment_μB": 1.1, "lowest_empty_level": {"over_the_film's_valence_edge_eV": 0.44, "share_on_the_guest": 0.27}, "atoms_within_3.6_Å_of_the_guest_xyz": "As 1.94 1.08 0.65; Se -0.67 2.27 -0.34; Se -1.80 -1.21 -1.01; Se 1.04 -2.16 0.07; Se -1.38 -0.14 2.29; Se 1.20 -0.09 -2.59; As -1.13 -3.00 0.58; As -0.35 -1.92 -2.87"}}}, "+3": {"mean_from_its_crystal_eV": {"r²SCAN": 1.73, "r²SCAN+rVV10": 1.7, "PBEsol": 1.46}, "mean_from_the_free_atom_eV": {"r²SCAN": -2.89, "r²SCAN+rVV10": -3.19, "PBEsol": -4.36, "HSE06": -1.97, "DD-PBE0": -2.58}, "r²SCAN_lowest_sites": {"cell 1": {"from_its_crystal_eV": 1.76, "charge_correction_in_that_eV": 0.9, "film's_bonds_changed": "none", "neighbours_Å": "Se 2.38, Se 2.44, Se 2.45, Se 2.49", "guest's_Bader_charge_e": 0.79, "cell's_moment_μB": 2.0, "guest's_Hirshfeld_moment_μB": 2.39, "atoms_within_3.6_Å_of_the_guest_xyz": "Se -1.70 -0.77 -1.47; Se -0.10 -0.17 2.43; Se 2.17 -0.87 -0.73; Se -0.27 2.41 -0.57; As 1.36 2.51 1.27; As 1.98 0.17 -2.92"}, "cell 2": {"from_its_crystal_eV": 1.7, "charge_correction_in_that_eV": 0.99, "film's_bonds_changed": {"broken": {"As–Se": 3}, "made": {"As–Se": 2, "Se–Se": 1}}, "neighbours_Å": "Se 2.32, As 2.33, Se 2.35, Se 2.39, Se 2.49, Se 2.51", "guest's_Bader_charge_e": 0.5, "cell's_moment_μB": 0, "atoms_within_3.6_Å_of_the_guest_xyz": "Se -0.47 -1.81 -1.38; As 2.31 -0.27 0.04; Se -0.49 -1.06 2.04; Se 0.29 1.30 -1.98; Se 1.43 1.75 1.04; Se -2.30 0.93 0.39; As -1.43 1.15 2.69; As 1.81 2.87 -1.07"}}}}, "doubts": ["Some of these results are doubtful; see the notes after them."], "notes_on_the_results": {"doubts": ["At charge −1 in cell 1, the guest binds to or undoes a flaw of the cell's own (As with 4 bonds, Se with 3 bonds), which may hold some of the charge, and may be rarer in a real film.", "At charge −1 in cell 2, the guest binds to or undoes a flaw of the cell's own (Se with 1 bonds, Se with 3 bonds), which may hold some of the charge, and may be rarer in a real film.", "At charge 0 in cell 1, the guest binds to or undoes a flaw of the cell's own (As with 4 bonds, Se with 3 bonds), which may hold some of the charge, and may be rarer in a real film.", "At charge 0 in cell 2, the guest binds to or undoes a flaw of the cell's own (Se with 1 bonds, Se with 3 bonds), which may hold some of the charge, and may be rarer in a real film.", "At charge 0, the cells' sites rank quite differently in PBEsol and HSE06 than in r²SCAN, so the mean there is probably too high, and its levels unsure.", "At charge +1 in cell 1, the guest binds to or undoes a flaw of the cell's own (As with 4 bonds), which may hold some of the charge, and may be rarer in a real film.", "At charge +1 in cell 2, the guest binds to or undoes a flaw of the cell's own (Se with 1 bonds, Se with 3 bonds), which may hold some of the charge, and may be rarer in a real film.", "At charge +1, the cells' sites rank quite differently in PBEsol and HSE06 than in r²SCAN, so the mean there is probably too high, and its levels unsure.", "At charge +2 in cell 1, the guest binds to or undoes a flaw of the cell's own (As with 4 bonds), which may hold some of the charge, and may be rarer in a real film.", "At charge +2 in cell 2, the guest binds to or undoes a flaw of the cell's own (Se with 1 bonds, Se with 3 bonds), which may hold some of the charge, and may be rarer in a real film.", "At charge +3 in cell 1, in r²SCAN, r²SCAN+rVV10, PBEsol, HSE06 and DD-PBE0, a hole lies in the film, or in a new bond between its anions.", "At charge +3 in cell 1, the program questions the state or energy in HSE06 and DD-PBE0 (gap_may_close).", "At charge +3 in cell 1, the guest binds to or undoes a flaw of the cell's own (As with 4 bonds), which may hold some of the charge, and may be rarer in a real film.", "At charge +3 in cell 2, the guest binds to or undoes a flaw of the cell's own (Se with 1 bonds, Se with 3 bonds), which may hold some of the charge, and may be rarer in a real film.", "At charge +3, the cells' sites rank quite differently in PBEsol and HSE06 than in r²SCAN, so the mean there is probably too high, and its levels unsure."]}, "run_times": ["the guest's starting places, by geometry alone, 2 runs: 22 to 31 s each on 4 vCPUs (Intel Xeon).", "relaxations with a learned potential, and not DFT, 20 runs (106 atoms): 5 to 21 s each on one shared H100.", "relaxations at each charge, in r²SCAN at the searches' cutoff, in our DFT code, 2 runs (106 atoms): 344 to 381 s each on one H100.", "single points in r²SCAN, then r²SCAN+rVV10, then PBEsol, with the search for lower states, in our DFT code, 12 runs (105 to 106 atoms): 141 to 1,602 s each on 8 vCPUs (AMD EPYC, AMD EPYC 9755).", "single points in HSE06, then DD-PBE0, with the search for lower states, in our DFT code, 2 runs (105 atoms): 23 to 62 s each on one H200.", "single points in HSE06, then DD-PBE0, with the search for lower states, in our DFT code, 10 runs (106 atoms): 61 to 98 s each on one H100.", "relaxations of the film with the guest taken out, in r²SCAN at the searches' cutoff, in our DFT code, 2 runs (105 atoms): 821 to 835 s each on 4 vCPUs (AMD EPYC 9755).", "single points in r²SCAN, with the search for lower states, in our DFT code (105 atoms): 279 s on 8 vCPUs (AMD EPYC 9755).", "the free atom in r²SCAN, in our DFT code (1 atoms): 367 s on 8 vCPUs (AMD EPYC).", "the free atom in r²SCAN+rVV10, in our DFT code (1 atoms): 169 s on 8 vCPUs (AMD EPYC).", "the free atom in PBEsol, in our DFT code (1 atoms): 37 s on 8 vCPUs (AMD EPYC).", "the free atom in HSE06, in our DFT code (1 atoms): 197 s on 8 vCPUs (AMD EPYC).", "the free atom in DD-PBE0, in our DFT code (1 atoms): 695 s on 8 vCPUs (Intel Xeon).", "the guest's own crystal, relaxed in r²SCAN, in our DFT code (2 atoms): 24 s on 8 vCPUs (AMD EPYC).", "the guest's own crystal, relaxed in r²SCAN+rVV10, in our DFT code (2 atoms): 17 s on 8 vCPUs (AMD EPYC).", "the guest's own crystal, relaxed in PBEsol, in our DFT code (2 atoms): 10 s on 8 vCPUs (AMD EPYC)."]}